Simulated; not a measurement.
{"formula": "SbAs", "space_group": "R3m", "property": "relaxed structure and ground state", "method": {"name": "PBE", "program": "VASP 6.6.1", "in_general": "The crystal is relaxed with density functional theory in VASP, a plane-wave PAW code, using PBE, a GGA functional, with spin. DFT starts from a learned potential's guess (PET-MAD or PET-OMat) where that lies near the starting structure, and from the starting structure too where the guess goes far. A few collinear magnetic orders are tried wherever a moment survives, and the relaxation keeps the starting symmetry unless such an order lowers it. All this is at 0 K, for perfectly ordered crystals, without zero-point energy, spin–orbit coupling, a Hubbard U or long-range dispersion forces. VASP gives the energies, forces and stresses, and our own optimiser moves the atoms and the cell, with the stress corrected for the finite cutoff.", "caveats": ["SbAs is usually described with Sb and As sharing the one site of arsenic's structure. This is an ordered model of it, in R3m."]}, "structure": {"cell": {"a": 4.103, "c": 11.043}, "sites": [["Sb", "3a", 0, 0, 0.232], ["As", "3a", 0, 0, 0.7713]], "relaxed_in": "PBE", "starting_structure": "a guess, made by ordering Sb and As on the sites of arsenic's structure, in the cell of an entry of the Crystallography Open Database", "before_relaxation": {"space_group": "R3m", "cell": {"a": 4.025, "c": 10.837}, "sites": [["Sb", "3a", 0, 0, 0.232], ["As", "3a", 0, 0, 0.768]]}}, "values": {"volume_Å3_per_atom": 26.83, "density_g_per_cm3": 6.09, "formation_energy_eV_per_atom": -0.005, "band_gap_eV": 0.0, "magnetic_order": "none"}, "notes_on_the_results": {"notes": ["Relaxed SbAs: space group R3m, 2 atoms in the primitive cell, 26.83 Å³ per atom, 6.09 g/cm³", "Neighbours: Sb has 6 As (3 at 2.75 and 3 at 3.28 Å). As has 6 Sb (3 at 2.75 and 3 at 3.28 Å).", "The strongest bonds, judged by their lengths, form layers, and the shortest contact between those is Sb–As at 3.28 Å. The longer bonds between the layers would make it count as three-dimensional if all were about 0.1 Å shorter, so calling it layered says little about how firmly the layers hold.", "Formation energy: −0.005 eV per atom, from rhombohedral Sb (space group R-3m) and grey As (space group R-3m).", "Magnetism: no moments survive from a start with parallel spins.", "Band gap (PBE): none, as the valence and conduction bands overlap, by at least 0.43 eV. The density of states at the Fermi level, averaged over about 0.1 eV, is 0.11 per eV per atom."]}, "run_times": {"this_calculation": ["The learned potential PET-MAD, first guess at the structure, which DFT may not use (2 atoms): 29 s on 4 vCPUs (AMD EPYC).", "VASP, PBE single point (2 atoms, 108 k-points, spin-polarised, light settings): 7 s on 16 vCPUs (AMD EPYC).", "The learned potential PET-OMat, finite-difference Hessian to precondition DFT's relaxation, 3 runs (2 atoms): 7 to 8 s each on 4 vCPUs (Intel Xeon), summing to 23 s.", "VASP, PBE relaxation, 3 runs (2 atoms): from 32 s (6×6×6 k-mesh, 4 steps) to 65 s (13×13×13 k-mesh, 3 steps) on 16 vCPUs (AMD EPYC), summing to 2.7 min.", "VASP, PBE single point with band energies (2 atoms, 1,024 k-points, bands at 1,109 k-points): 98 s on 16 vCPUs (Intel Xeon).", "Together these used 75 vCPU-minutes."]}}